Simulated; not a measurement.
{"formula": "CePO4", "space_group": "P2_1/c", "property": "the elastic constants, and the bulk, shear and Young's moduli, in a hybrid", "method": {"name": "small strains in a hybrid, starting from the crystal as relaxed in r²SCAN0", "program": "dft", "run_in": "r²SCAN0", "as_run": ["The DFT code strained the relaxed crystal in r²SCAN0. Its stresses aren't corrected for its coarse k-mesh, since we make no such correction for a magnetic insulator."], "in_general": "The crystal is strained slightly along each independent direction, in the hybrid that relaxed it and its own magnetic order. Each cell's atoms are relaxed on a coarse k-mesh, and r²SCAN's change of stress on a fine one corrects for that, except in a magnetic or correlated insulator, or where a strain nearly closes r²SCAN's gap. The moduli are Hill's means at 0 K. The DFT code relaxes the crystal and each strained cell's atoms, and gives the stresses. Our own scripts combine them and fit the constants."}, "notes": ["The DFT code strained the relaxed crystal in r²SCAN0. Its stresses aren't corrected for its coarse k-mesh, since we make no such correction for a magnetic insulator."], "structure": {"cell": {"a": 6.449, "b": 7.016, "c": 8.184, "beta": 126.27}, "sites": [["Ce", "4e", 0.1841, 0.1592, 0.2843], ["P", "4e", 0.3067, 0.6631, 0.1947], ["O", "4e", 0.1161, 0.6696, 0.6177], ["O", "4e", 0.1929, 0.5067, 0.2493], ["O", "4e", 0.3311, 0.6057, 0.0264], ["O", "4e", 0.4198, 0.2144, 0.1288]], "relaxed_in": "r²SCAN0", "starting_structure": "a measured one from the Crystallography Open Database"}, "values": {"bulk_modulus_in_GPa": 125, "shear_modulus_in_GPa": 59, "Young's_modulus_in_GPa": 152}, "notes_on_the_results": {"notes": ["Elastic constants in GPa (atoms relaxed under strains of about 1%, x along a and y in the plane of a and b): C₁₁ = 270, C₁₂ = 76.4, C₁₃ = 75.0, C₂₂ = 222, C₂₃ = 77.1, C₃₃ = 197, C₄₄ = 54.2, C₅₅ = 50.0, C₆₆ = 50.0, C₁₅ = −1.6, C₂₅ = −17.2, C₃₅ = −16.4, C₄₆ = −13.4.", "A polycrystal, by Hill's mean: bulk modulus 125 GPa, shear modulus 58.8 GPa, Young's modulus 152 GPa, Poisson's ratio 0.30."]}, "run_times": {"this_calculation": ["r²SCAN0 relaxation in a fixed cell for the elastic constants, 9 runs (24 atoms, 36 k-points, spin-polarised): from 36 min (5 steps) to 1.9 h (8 steps) on 16 vCPUs, summing to 10 h."]}}